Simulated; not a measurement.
{"formula": "Ag2Al2Se3S", "space_group": "C2", "property": "point defect", "of": {"defect": "Se vacancy", "site": ["Se", "2a", 0, 0.7069, 0]}, "method": {"name": "r²SCAN supercell at one k-point, searched from several starting structures in PBEsol, corrected for its size, and set against HSE06's band edges", "program": "VASP 6.6.1, with our DFT code for the band edges and the permittivity, and pydefect 0.10.1 for the correction", "known_error": "Seven anion vacancies' levels were 0.6 eV from measured ones on average; formation energies were 0.5 eV off for Schottky and Frenkel pairs, nearly all in halides, and a like calculation of neutral oxygen vacancies was 0.8 eV off."}, "notes": ["The remaining notes are on the crystal's structure and ground state.", "r²SCAN puts Cu's and Ag's filled d levels too high, so such a compound's gap is typically 0.6 to 1.1 eV too narrow, and can close."], "caution": "Some of these results are doubtful; see the notes after them.", "values": {"host_band_gap_eV": 2.5, "stable_charges": [2, 0, -1], "transition_levels": [{"charges": "+2/0", "above_valence_band_eV": 0.81, "below_conduction_band_eV": 1.69}, {"charges": "0/-1", "above_valence_band_eV": 2.08, "below_conduction_band_eV": 0.42}], "formation_energy_with_fermi_level_at_valence_band_top_eV": {"+2": 0.55, "+1": 2.29, "0": 2.17, "-1": 4.25, "-2": 6.86}, "formation_energy_with_fermi_level_in_mid_gap_eV": 2.17, "growth_for_these_energies": {"favours_the_defect": "most", "chemical_potentials_from_elements_at_0_K_eV": {"Se": -0.74}, "in_equilibrium_with": ["elemental Ag", "solid AgAlS₂ from the Materials Project", "solid AgAlSe₂ from the Materials Project", "solid Al₂S₃ from the Materials Project"]}, "opposite_growth": {"chemical_potentials_from_elements_at_0_K_eV": {"Se": 0.0}, "in_equilibrium_with": ["elemental Se"], "adds_to_formation_energy_eV": 0.74}, "unpaired_electrons": {"+2": 0, "0": 0, "-1": 1}, "capture_of_a_carrier": {"charge_before": -1, "captures": "hole", "zero_phonon_line_eV": 2.08, "relaxation_energy_eV": 0.28, "mean_phonon_energy_meV": 27, "huang_rhys_factor": 10.2, "classical_barrier_to_nonradiative_capture_eV": 2.93, "emission_peak_if_radiative_eV": 1.8, "emission_width_at_300_K_eV": 0.29}}, "structure": {"cell": {"a": 12.223, "b": 5.982, "c": 5.883, "beta": 118.28}, "sites": [["Ag", "4c", 0.1158, 0, 0.8415], ["Al", "4c", 0.1233, 0.489, 0.3775], ["Se", "2a", 0, 0.7069, 0], ["Se", "4c", 0.2539, 0.7348, 0.7204], ["S", "2b", 0, 0.296, 0.5]], "relaxed_in": "r²SCAN", "starting_structure": "a calculated one from the Open Quantum Materials Database"}, "ground_state": {"method": "r²SCAN", "program": "our DFT code", "energy_above_hull_meV_per_atom": 3, "magnetic_order": "none"}, "notes_on_the_results": {"notes": ["Charges from +2 to −2 were calculated, in a supercell of 48 atoms whose images lie 10.9 Å apart. There, at one mean-value k-point, away from Γ, VASP relaxed 16 defect structures with PBEsol, and then, with r²SCAN, the best at each charge that the defect held. A relaxation stops, often at its first step in the second functional, once it is predicted to gain under 4 meV more in the first or 8 meV in the second, and that gain is counted. One that runs out of steps may have up to 50 meV left. The size correction (after Kumagai and Oba) uses a static permittivity of 8.0 to 8.5 by axis. Of two sites it is on the one that is lowest at a charge of +2, by 0.03 eV in PBEsol. Its other charges were started only there, and on another site its levels may differ.", "Aligned by the mean electrostatic potential, HSE06's valence-band top lies 0.45 eV below r²SCAN's, and its conduction-band bottom 0.11 eV above r²SCAN's, whose gap is 1.94 eV with the supercell's settings. Unless it is said below, a deep level stays put while those edges move, so its depth changes by that edge's shift.", "The level (+2/0) takes more than one electron at once (negative U), and there the charge +1 lies 0.93 eV higher.", "At a charge of +2, one Al atom nearby moves 1.0 Å away from the site, and then has 1 S at 2.21 Å and 2 Se at 2.31 to 2.34 Å, while one other Al atom moves 1.0 Å away from the site. At a charge of 0, one Ag atom nearby moves 1.6 Å towards the site, and then has 1 Ag at 2.64 Å, 2 Se at 2.69 to 3.10 Å and 2 Al at 2.79 to 2.88 Å, while one other Ag atom moves 1.6 Å towards the site. At a charge of −1, with one unpaired electron and 68% of the atoms' spin on two Al, two Ag and two Se, one Ag atom nearby moves 1.7 Å towards the site, and then has 2 Al at 2.64 to 2.87 Å, 2 Ag at 2.65 to 3.31 Å and 2 Se at 2.74 to 3.16 Å, while one other Ag atom moves 1.6 Å towards the site.", "At a charge of −2 it or the atoms near it can rearrange, but the best such structure that was found misses being stable by 0.11 eV where it comes nearest: one Ag atom nearby moves 2.2 Å, into the empty site, and then has 2 Al at 2.45 to 2.57 Å and 1 Ag at 2.68 Å, while one other Ag atom moves 1.2 Å.", "These energies put the crystal 3 meV per atom above its competing phases of other formulas, which is within the functional's error, so it is taken as level with them, which narrows the chemical potentials' range or fixes them.", "At a charge of −1 the defect can capture a hole from the valence-band top, which frees 2.08 eV. The atoms then move, by 4.4 amu^½ Å in mass-weighted distance, and give 0.28 eV to phonons, so the emission peaks at 1.80 eV. Of that relaxation, 0.09 eV is the correction for the cell's size, mostly for the ions' polarisation beyond it. The motion and its forces are only those within the cell. By the forces that set off that motion, the phonons' mean energy is 27 meV, and so the Huang–Rhys factor is 10. That makes the band 0.21 eV wide at half its height in the cold, and 0.29 eV at 300 K. The two states' parabolas cross 2.9 eV up, which is the classical barrier to capture without light. Any error in HSE06's gap passes into these energies. Stiff modes rule the phonons' mean energy, so the Huang–Rhys factor is a lower bound. In our tests in GaN, this method's emission peaks were 0.15 to 0.9 eV too low.", "Only the nearest neighbours are listed, so longer bonds may be left out. HSE06 often makes so wide a gap too narrow, by a few tenths of an eV or, in the widest, by over 2 eV, so levels may lie further from one edge or both than is given, and one just inside the true gap may be missed. The edges' error also passes into the formation energies of charged states, and of those with a shallow or localised carrier."]}, "run_times": {"this_property": ["Our DFT code, r²SCAN single point (8 atoms, 60 k-points): 11 s on 4 vCPUs (AMD EPYC).", "Our DFT code, HSE06 single point with band energies (8 atoms, 60 k-points, bands at 3 k-points): 76 s on 16 vCPUs (AMD EPYC).", "Our DFT code, r²SCAN single point with band energies (8 atoms, 5×5×5 k-mesh, bands at 4 k-points): 15 s on 4 vCPUs (AMD EPYC).", "Our DFT code, r²SCAN DFPT Γ-point phonons, permittivity and Born charges with their ground state (8 atoms, 75 k-points, further k-points of its own for the field's response): 47 s on 16 vCPUs (AMD EPYC).", "pydefect, finite-size charge corrections, 17 runs: 2 to 4 s each on 4 vCPUs, summing to 47 s.", "Its runs, timed or not, include those on the perfect crystal, and any on an element, but not those behind its hull of competing phases."]}}